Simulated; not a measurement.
{"formula": "Mg3Si2O5(OH)4", "space_group": "P31m", "property": "Seebeck coefficient against doping and temperature", "of": {"carriers": "electrons"}, "method": {"name": "Boltzmann equation at a constant relaxation time, on HSE06's bands with spin–orbit coupling, as our own script fitted them to its levels and r²SCAN's", "program": "The DFT code and BoltzTraP2 26.3.1", "known_error": "In our only tests with gaps over 1 eV in r²SCAN, on three oxides and TiCoSb, whose gaps reach 2.2 eV, it fell short of all 14 measured coefficients, typically by a third."}, "notes": ["BoltzTraP2 interpolated the bands from 76 k-points that symmetry leaves distinct, and misses further points near the edges by about 1 meV.", "Each mass is that of one parabolic band with as many electrons and the same conductivity or Seebeck coefficient.", "The values without an axis are for grains of all orientations side by side.", "While one sign of carrier conducts, the coefficient depends on how the relaxation time changes with energy, and not on its length. The second set of values has scattering in proportion to the density of states, which in doped crystals missed measurements by more, nearly always falling short, and sometimes had the wrong sign.", "The highest power factor is sought among the dopings of 10¹⁷ to 10²¹ per cm³ that give the coefficient the carriers' own sign, and leave the Fermi level within 0.5 eV of the gap.", "Doping only moves the Fermi level in the static crystal's bands, which is crude at 10²¹ per cm³. Phonon drag and polarons are left out, and whether the crystal can be so doped or so heated isn't calculated.", "The remaining notes are on the crystal's structure and ground state.", "The gap in r²SCAN+rVV10 is typically 20 to 30% too narrow, by our tests."], "caution": "Some of these results are doubtful; see the notes after them.", "structure": {"cell": {"a": 5.302, "c": 7.216}, "sites": [["Mg", "3c", 0.3316, 0, 0], ["H", "1a", 0, 0, 0.2891], ["H", "3c", 0.6527, 0, 0.7329], ["Si", "2b", "1/3", "2/3", 0.3837], ["O", "1a", 0, 0, 0.1562], ["O", "2b", "1/3", "2/3", 0.1629], ["O", "3c", 0.5076, 0, 0.4675], ["O", "3c", 0.6656, 0, 0.8657]], "relaxed_in": "r²SCAN+rVV10", "starting_structure": "a measured one from the Crystallography Open Database"}, "values": {"net_doping_per_cm3": [1e+18, 1e+19, 1e+20, 1e+21], "seebeck_coefficient_microvolt_per_K": {"300 K": [-406, -215, -69, null], "600 K": [-496, -300, -126, null], "900 K": [-550, -353, -168, null]}, "seebeck_coefficient_with_scattering_by_density_of_states_microvolt_per_K": {"300 K": [-357, -172, -45, null], "600 K": [-447, -253, -88, null], "900 K": [-499, -302, -124, null]}, "seebeck_coefficient_by_axis_microvolt_per_K": {"a": {"300 K": [-406, -216, -70, null], "600 K": [-497, -302, -127, null], "900 K": [-552, -355, -171, null]}, "c": {"300 K": [-405, -214, -68, null], "600 K": [-494, -298, -123, null], "900 K": [-545, -348, -162, null]}}, "conductivity_over_relaxation_time_1e18_per_ohm_m_s": {"300 K": [0.055, 0.55, 5.2, null], "600 K": [0.053, 0.53, 5.1, null], "900 K": [0.052, 0.52, 5.0, null]}, "conductivity_over_relaxation_time_by_axis_1e18_per_ohm_m_s": {"a": {"300 K": [0.058, 0.58, 5.6, null], "600 K": [0.057, 0.57, 5.5, null], "900 K": [0.056, 0.55, 5.4, null]}, "c": {"300 K": [0.048, 0.48, 4.5, null], "600 K": [0.046, 0.46, 4.4, null], "900 K": [0.044, 0.44, 4.2, null]}}, "fermi_level_above_the_conduction_band_bottom_eV": {"300 K": [-0.06, 0.01, 0.15, null], "600 K": [-0.17, -0.04, 0.13, null], "900 K": [-0.3, -0.12, 0.11, null]}, "conductivity_mass_in_electron_masses": {"300 K": [0.51, 0.52, 0.54, null], "600 K": [0.53, 0.53, 0.55, null], "900 K": [0.54, 0.55, 0.56, null]}, "seebeck_mass_in_electron_masses": {"300 K": [0.51, 0.51, 0.51, null], "600 K": [0.51, 0.51, 0.52, null], "900 K": [0.52, 0.52, 0.52, null]}, "highest_power_factor_over_relaxation_time_1e10_W_per_m_K2_s": {"300 K": 3.0, "600 K": 8.2, "900 K": 15}, "doping_at_that_power_factor_per_cm3": {"300 K": 3e+19, "600 K": 9e+19, "900 K": 2e+20}, "seebeck_coefficient_at_that_power_factor_microvolt_per_K": {"300 K": -129, "600 K": -136, "900 K": -137}, "gap_of_these_bands_eV": 6.27}, "ground_state": {"method": "r²SCAN+rVV10", "program": "dft", "energy_above_hull_meV_per_atom": 0, "magnetic_order": "none"}, "notes_on_the_results": {"notes": ["The bands are r²SCAN's, corrected by a fit to HSE06's own levels at 44 k-points. Near the edges the fit misses a point that is left out of it by about 1 meV, on average.", "The bands have a gap of 6.27 eV, against a gap of 5.08 eV in r²SCAN with spin–orbit coupling.", "Within 0.3 eV of their bottom, the conduction bands have minima at Γ (one valley).", "A null Seebeck coefficient at one doping is where the Fermi level would lie over 0.5 eV beyond the gap, which wasn't calculated."]}, "run_times": {"this_property": ["r²SCAN single point, 2 runs (18 atoms): 8 s (81 k-points) and 13 s (245 k-points) on 4 vCPUs (AMD EPYC).", "r²SCAN single point with band energies, 2 runs (18 atoms, 81 k-points): 10 s (bands at 6 k-points) and 17 s (bands at 51 k-points) on 4 vCPUs (AMD EPYC).", "r²SCAN+SOC single point with band energies, 4 runs (18 atoms, 81 k-points): from 9 s (bands at 6 k-points) to 14 s (bands at 62 k-points) on 16 vCPUs (Intel Xeon), summing to 46 s.", "Gaussian-process model of a hybrid's correction to the bands, 3 runs: 1 to 2 s each on 4 vCPUs (Intel Xeon), summing to 5 s.", "HSE06+SOC single point with band energies, 2 runs (18 atoms, 24 k-points, light settings): 2.8 min (bands at 16 k-points) and 5.1 min (bands at 20 k-points) on 16 vCPUs (Intel Xeon).", "BoltzTraP2, band interpolation and Boltzmann transport (18 atoms, 14 bands, 76 irreducible k-points): 6 s on 4 vCPUs (Intel Xeon).", "BoltzTraP2, band interpolation and search for valleys (18 atoms, 14 bands, 76 irreducible k-points): 3 s on 4 vCPUs (Intel Xeon).", "Together these used 2.4 vCPU-hours."]}}